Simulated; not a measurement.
{"formula": "FrAg(NO3)2", "space_group": "C2/m", "property": "electric field gradients and quadrupole couplings", "method": {"name": "r²SCAN", "program": "dft", "known_error": "In our tests on 74 crystals, 83 quadrupole couplings of various elements lay typically 10% from the measured ones, and within 25% four times in five, though small ones can be far off."}, "notes": ["The gradients are for atoms at rest. Vzz is the tensor's principal value of largest size. A coupling is the size of eQVzz/h, for the isotope's tabulated quadrupole moment Q (Stone, IAEA, INDC(NDS)-0833, 2021). A site's number counts its element's sites in the structure's order.", "We haven't compared a gradient at Fr with measurement, so the known error doesn't cover it.", "The values leave out spin–orbit coupling.", "The remaining notes are on the crystal's structure and ground state.", "Nearly all the compounds of Fr from which the hull is built are copies of like elements' compounds, so a missing competing phase is likelier than usual.", "r²SCAN puts Cu's and Ag's filled d levels too high, so such a compound's gap is typically 0.8 to 1.5 eV too narrow, and can close."], "caution": "Some of these results are doubtful; see the notes after them.", "values": {"sites": {"Fr": {"Vzz_1e21_V_per_m2": -11.2, "asymmetry": 0.7}, "Ag": {"Vzz_1e21_V_per_m2": 8.28, "asymmetry": 0.97}, "N1": {"Vzz_1e21_V_per_m2": -0.64, "asymmetry": 0.66, "Vzz_axis": "along b", "isotope": "14N", "quadrupole_coupling_size_MHz": 0.314, "highest_NQR_line_MHz": 0.288}, "N2": {"Vzz_1e21_V_per_m2": 0.4, "asymmetry": 0.89, "Vzz_axis": "along b", "isotope": "14N", "quadrupole_coupling_size_MHz": 0.195, "highest_NQR_line_MHz": 0.19}, "O1": {"Vzz_1e21_V_per_m2": 21.2, "asymmetry": 0.94, "isotope": "17O", "quadrupole_coupling_size_MHz": 13.1, "highest_NQR_line_MHz": 3.51}, "O2": {"Vzz_1e21_V_per_m2": 21.9, "asymmetry": 0.61, "isotope": "17O", "quadrupole_coupling_size_MHz": 13.5, "highest_NQR_line_MHz": 3.82}, "O3": {"Vzz_1e21_V_per_m2": 21.3, "asymmetry": 0.71, "isotope": "17O", "quadrupole_coupling_size_MHz": 13.2, "highest_NQR_line_MHz": 3.65}, "O4": {"Vzz_1e21_V_per_m2": 21.3, "asymmetry": 0.92, "isotope": "17O", "quadrupole_coupling_size_MHz": 13.2, "highest_NQR_line_MHz": 3.53}, "O5": {"Vzz_1e21_V_per_m2": 21.5, "asymmetry": 0.68, "isotope": "17O", "quadrupole_coupling_size_MHz": 13.3, "highest_NQR_line_MHz": 3.71}}}, "structure": {"cell": {"a": 20.844, "b": 5.669, "c": 5.509, "beta": 95.35}, "sites": [["Fr", "4i", 0.0915, 0, 0.2822], ["Ag", "4i", 0.3219, 0, 0.1827], ["N", "4i", 0.2596, 0, 0.6666], ["N", "4i", 0.4603, 0, 0.2356], ["O", "4i", 0.218, 0, 0.8147], ["O", "4i", 0.2424, 0, 0.4409], ["O", "4i", 0.3186, 0, 0.7392], ["O", "4i", 0.4802, 0, 0.7426], ["O", "8j", 0.0708, 0.3085, 0.7759]], "relaxed_in": "r²SCAN", "starting_structure": "a guess, made by putting other elements into another crystal's structure, with its cell estimated from like compounds, by learned potentials and a fit to DFT's volumes"}, "ground_state": {"method": "r²SCAN", "program": "dft", "energy_above_hull_meV_per_atom": 0, "magnetic_order": "none"}, "notes_on_the_results": {"notes": ["By Löwdin's projections, N1's p orbital along the axis of Vzz holds 1.16 electrons, and the two across it 0.98 each on average; N2's p orbital along the axis of Vzz holds 0.98 electrons, and the two across it 1.07 each on average. These counts move charge from anions to cations, so they compare only between sites with like neighbours, and to about 0.03 electron. In our tests an imbalance of under 0.2 electron followed the gradient poorly.", "Where the asymmetry is near 1, Vzz's sign and axis say little."]}, "run_times": {"this_property": ["r²SCAN single point with electric field gradients (20 atoms, 135 k-points): 19 s on 16 vCPUs (Intel Xeon).", "r²SCAN single point (20 atoms, 135 k-points): 25 s on 16 vCPUs (Intel Xeon).", "Together these used 12 vCPU-minutes."]}}